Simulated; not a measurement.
{"material": "amorphous SiO₂/largely crystalline HfO₂ with an oxide layer of 50% Ca and 50% Po", "family": "dipole layers between amorphous silica and largely crystalline hafnia", "design": {"dopant": "Ca", "codopant": "Po", "share": 50}, "added_cations_1e14_per_cm2": {"Ca": 3.63, "Po": 3.63}, "method": "Learned potentials made this structure. NEP89 quenched the two films, and PET-MAD relaxed them, and then, with every mass set to 25 u, melted the middle of the stack at 5000 K, held it at 3200 K for 4.5 ps, cooled it to 1400 K in 9 ps and then to 100 K, and relaxed it. r²SCAN at 500 eV (PAW, Γ point, dipole correction) then relaxed it for up to 12 steps, towards 0.12 eV/Å. Atoms tagged 0 stayed where the potentials put them, and those tagged 2 moved as one body. The undoped stacks' and crystalline oxides' values were calculated beforehand in the DFT code, with the same PAW files. A threshold shift is the vacuum step of a blank, which is the same stack with a layer of HfO₂, less this stack's.", "check_against_measurements": "This method missed its check: for six elements, differences between mean shifts were 0.32 V off, where 0.25 was allowed and predicting no change gives 0.44. That supports a large change's direction, and not its size. The other quantities are unchecked. No measured shift was compared for Ca. No measured shift was compared for Po.", "limits": "There is no silicon channel, gate metal or fixed charge, and the layer was put at the interface by hand. The potentials have no explicit long-range electrostatics. PET-MAD's energies favour large dipoles more than r²SCAN's do, so it probably exaggerates differences between layers. The slab's free faces can set its gap. The melt's height is fixed by an assumed volume for each oxide, which the added thickness mostly repeats.", "note": "This is one small glass. Its step scatters from glass to glass by 0.6 to 1.2 V, depending on the layer, so only the mean of many is a prediction. A state's shares are as the DFT code divides it among the atoms, and another division would give other shares.", "zero_of_the_shifts": "The blank only adds HfO₂ to HfO₂, which should shift nothing, yet its vacuum step lies 0.26 ± 0.05 V from that of the stack with no layer, for an unknown cause. So the zero of these shifts is unsure by about that much, and those from the blank were mostly more negative than the measured ones.", "threshold_shift_of_all_cells_V": {"mean": -0.968, "standard_error": 0.074, "cells": 127, "mean_from_the_stack_with_no_layer": -0.707}, "r2SCAN": {"vacuum_step_hafnia_less_silica_eV": 0.064, "slab_gap_eV": 2.39, "highest_filled_state_shares": {"Si": 0.0, "O": 0.95, "Hf": 0.04, "Ca": 0.0, "Po": 0.0}, "lowest_empty_state_shares": {"Si": 0.02, "O": 0.44, "Hf": 0.01, "Ca": 0.03, "Po": 0.5}, "threshold_shift_V": -1.917, "largest_force_left_eV_per_angstrom": 0.061, "dopants": {"Ca": {"effective_coordination_number": 5.46, "oxygen_bond_angstrom": 2.339, "share_of_its_oxygens_on_Si": 0.35, "share_of_its_oxygens_on_Hf": 0.65}, "Po": {"effective_coordination_number": 3.8, "oxygen_bond_angstrom": 2.092, "share_of_its_oxygens_on_Si": 0.54, "share_of_its_oxygens_on_Hf": 0.23}}, "Si_O_Si_bridges": 42, "oxygens_on_one_Si": 12, "O_O_bonds": 0}, "structure_from_the_learned_potentials": {"cell_angstrom": [10.5, 10.5, 29.0], "elements": "Si Si Si O O O O O Si O O O O O O O O O Si O Si O O O Si O O O O O Si O Si O O Si Si O Si Si Si O O O Si O O O Si O O Si O Si Si O O O O O O O O Si O O O Si Si O Si Si Hf O O Hf Hf O Hf O O O O O O Hf O Hf O Hf Hf O O Hf Hf O O O O Hf O O Hf O O O O Hf Hf Hf O Hf O O O O O Hf O O O O O Hf O Hf Hf O Hf O O O Hf O Hf O O O O O Hf O O O Ca O Ca Ca Po O O Ca Po O O Po O O O Po O O O O", "tags": "10100011001001011011010010101011010110001111011001101101000110010101100012212221222112122222121212221112112111221111212111212122111122222121112111111111111111111111", "positions_angstrom": [[5.119, 9.472, 10.673], [5.356, 6.507, 5.85], [5.486, 1.682, 9.199], [4.18, 5.397, 5.69], [1.628, 4.806, 5.618], [1.114, 8.47, 7.784], [4.929, 2.706, 10.286], [3.41, 3.497, 12.204], [8.049, 5.33, 6.062], [6.78, 2.412, 8.515], [9.747, 1.067, 13.18], [6.089, 2.103, 5.998], [2.906, 4.525, 7.914], [3.278, 1.304, 13.816], [0.042, 10.028, 5.986], [8.05, 2.65, 12.093], [1.624, 10.09, 12.42], [6.75, 5.894, 5.257], [2.89, 5.592, 9.135], [5.572, 9.362, 12.244], [1.043, 8.726, 6.192], [5.469, 8.156, 9.773], [2.514, 9.02, 5.633], [9.442, 9.755, 8.318], [0.49, 1.705, 9.525], [4.476, 9.098, 7.537], [3.489, 9.513, 10.692], [7.927, 3.803, 6.571], [1.084, 5.545, 14.467], [8.487, 1.21, 6.768], [0.33, 4.677, 10.398], [1.803, 0.927, 10.077], [0.017, 8.71, 8.942], [0.172, 4.787, 12.002], [3.513, 2.834, 5.977], [1.977, 10.021, 10.835], [8.834, 1.279, 11.808], [0.571, 7.324, 5.532], [4.574, 1.642, 6.35], [4.758, 7.742, 8.37], [2.952, 2.903, 13.637], [9.686, 1.255, 10.418], [5.754, 0.279, 9.967], [6.077, 1.13, 13.692], [0.358, 5.767, 5.971], [0.781, 3.244, 9.838], [0.819, 9.048, 10.284], [5.62, 6.753, 7.433], [9.351, 6.058, 8.497], [1.469, 5.719, 9.914], [8.161, 6.572, 13.816], [4.083, 9.208, 5.956], [3.981, 5.142, 10.218], [0.414, 4.383, 13.58], [9.804, 0.37, 7.19], [9.598, 7.438, 9.276], [4.896, 7.964, 5.231], [0.142, 5.61, 7.592], [4.504, 1.344, 7.954], [7.829, 10.495, 11.931], [1.344, 3.083, 13.661], [0.369, 1.413, 7.894], [4.37, 0.25, 5.532], [4.562, 3.989, 11.19], [9.456, 5.36, 5.236], [8.016, 0.809, 18.193], [3.315, 7.041, 8.537], [1.21, 6.929, 15.321], [6.668, 10.28, 13.102], [8.207, 6.273, 7.383], [3.06, 4.377, 6.29], [7.349, 2.369, 6.979], [9.988, 7.493, 18.384], [9.949, 5.154, 23.712], [6.453, 7.961, 23.768], [6.51, 7.491, 18.236], [1.203, 9.112, 23.337], [9.951, 10.404, 23.714], [8.2, 3.861, 23.342], [9.991, 0.888, 20.078], [1.201, 7.642, 21.946], [1.2, 5.118, 21.754], [2.95, 5.154, 23.708], [8.287, 8.77, 17.812], [1.072, 6.162, 18.23], [2.951, 1.278, 22.238], [7.374, 9.577, 14.434], [8.203, 9.111, 23.341], [6.448, 2.711, 23.769], [6.45, 1.275, 22.243], [1.2, 3.862, 23.336], [8.199, 2.39, 21.955], [6.449, 6.568, 16.251], [2.952, 6.528, 22.238], [8.226, 4.813, 19.602], [4.709, 10.367, 21.756], [6.69, 1.587, 16.345], [2.952, 7.964, 23.764], [4.706, 5.118, 21.756], [4.701, 3.862, 23.339], [3.04, 3.727, 20.027], [2.914, 6.266, 20.058], [1.239, 10.158, 19.563], [8.202, 7.641, 21.952], [5.723, 9.197, 17.264], [2.61, 6.914, 16.191], [8.2, 5.115, 21.758], [7.341, 10.162, 16.543], [2.709, 7.364, 18.299], [2.956, 2.329, 18.577], [4.704, 7.642, 21.95], [9.949, 1.276, 22.241], [4.633, 1.112, 18.08], [8.261, 6.282, 18.142], [10.289, 7.243, 16.099], [6.422, 6.29, 20.016], [8.2, 10.366, 21.759], [6.484, 2.335, 18.376], [6.45, 5.152, 23.715], [1.156, 8.7, 18.074], [9.911, 3.736, 19.803], [4.671, 3.657, 17.884], [1.199, 10.367, 21.754], [8.294, 10.066, 19.72], [9.954, 7.963, 23.764], [4.82, 10.222, 19.589], [4.705, 9.112, 23.339], [1.199, 2.391, 21.947], [1.144, 4.746, 19.657], [8.027, 3.574, 17.888], [6.419, 1.08, 20.106], [9.902, 6.267, 20.11], [6.452, 6.525, 22.242], [4.702, 2.392, 21.949], [9.95, 6.527, 22.24], [6.452, 10.402, 23.717], [2.952, 10.404, 23.707], [3.237, 8.997, 19.414], [2.949, 2.714, 23.762], [4.621, 6.487, 18.127], [4.712, 4.955, 19.628], [3.001, 0.971, 20.159], [9.951, 2.713, 23.766], [6.463, 8.975, 19.755], [4.747, 1.72, 15.511], [6.403, 3.766, 19.867], [8.023, 2.214, 14.584], [4.47, 5.332, 16.056], [7.75, 4.808, 12.583], [1.443, 3.527, 18.04], [9.222, 0.4, 15.824], [10.023, 2.201, 18.112], [9.928, 9.801, 14.308], [9.939, 8.906, 19.843], [1.234, 0.014, 15.114], [8.179, 5.683, 15.66], [1.49, 0.942, 18.106], [9.345, 4.985, 9.73], [1.409, 8.063, 14.14], [2.749, 9.74, 14.06], [3.725, 3.591, 14.864], [9.434, 4.045, 14.132], [6.929, 4.31, 14.462], [5.778, 4.685, 11.972]]}, "structure_after_r2SCAN": {"cell_angstrom": [10.5, 10.5, 29.0], "elements": "Si Si Si O O O O O Si O O O O O O O O O Si O Si O O O Si O O O O O Si O Si O O Si Si O Si Si Si O O O Si O O O Si O O Si O Si Si O O O O O O O O Si O O O Si Si O Si Si Hf O O Hf Hf O Hf O O O O O O Hf O Hf O Hf Hf O O Hf Hf O O O O Hf O O Hf O O O O Hf Hf Hf O Hf O O O O O Hf O O O O O Hf O Hf Hf O Hf O O O Hf O Hf O O O O O Hf O O O Ca O Ca Ca Po O O Ca Po O O Po O O O Po O O O O", "tags": "10100011001001011011010010101011010110001111011001101101000110010101100012212221222112122222121212221112112111221111212111212122111122222121112111111111111111111111", "positions_angstrom": [[5.16, 9.456, 10.64], [5.356, 6.507, 5.85], [5.49, 1.681, 9.195], [4.18, 5.397, 5.69], [1.628, 4.806, 5.618], [1.114, 8.47, 7.784], [4.941, 2.714, 10.269], [3.345, 3.493, 12.104], [8.049, 5.33, 6.062], [6.78, 2.412, 8.515], [9.839, 0.992, 13.1], [6.089, 2.103, 5.998], [2.906, 4.525, 7.914], [3.364, 1.311, 13.757], [0.042, 10.028, 5.986], [8.169, 2.632, 12.041], [1.715, 10.168, 12.349], [6.75, 5.894, 5.257], [2.904, 5.592, 9.132], [5.64, 9.335, 12.191], [1.043, 8.726, 6.192], [5.518, 8.137, 9.746], [2.514, 9.02, 5.633], [9.442, 9.755, 8.318], [0.564, 1.712, 9.495], [4.476, 9.098, 7.537], [3.531, 9.478, 10.636], [7.927, 3.803, 6.571], [1.204, 5.528, 14.346], [8.487, 1.21, 6.768], [0.357, 4.668, 10.369], [1.897, 0.93, 9.986], [0.017, 8.71, 8.942], [0.192, 4.746, 11.962], [3.513, 2.834, 5.977], [2.034, 10.033, 10.771], [8.919, 1.244, 11.754], [0.571, 7.324, 5.532], [4.574, 1.642, 6.35], [4.758, 7.742, 8.37], [2.97, 2.894, 13.565], [9.781, 1.237, 10.376], [5.773, 0.276, 9.943], [6.184, 1.129, 13.556], [0.358, 5.767, 5.971], [0.839, 3.257, 9.786], [0.839, 9.076, 10.264], [5.62, 6.753, 7.433], [9.351, 6.058, 8.497], [1.485, 5.729, 9.905], [8.229, 6.51, 13.675], [4.083, 9.208, 5.956], [4.024, 5.164, 10.192], [0.472, 4.353, 13.534], [9.804, 0.37, 7.19], [9.602, 7.436, 9.278], [4.896, 7.964, 5.231], [0.142, 5.61, 7.592], [4.504, 1.344, 7.954], [7.906, 10.467, 11.812], [1.361, 3.024, 13.634], [0.369, 1.413, 7.894], [4.37, 0.25, 5.532], [4.558, 3.992, 11.171], [9.456, 5.36, 5.236], [8.177, 0.805, 17.991], [3.315, 7.041, 8.537], [1.377, 6.954, 15.12], [6.765, 10.264, 13.003], [8.207, 6.273, 7.383], [3.06, 4.377, 6.29], [7.349, 2.369, 6.979], [10.186, 7.5, 18.17], [10.142, 5.128, 23.486], [6.645, 7.935, 23.541], [6.682, 7.485, 18.103], [1.396, 9.086, 23.11], [10.144, 10.378, 23.487], [8.393, 3.835, 23.115], [10.178, 0.873, 19.841], [1.394, 7.616, 21.72], [1.392, 5.091, 21.528], [3.143, 5.128, 23.482], [8.44, 8.749, 17.589], [1.265, 6.167, 17.983], [3.144, 1.252, 22.012], [7.485, 9.547, 14.308], [8.396, 9.085, 23.115], [6.641, 2.685, 23.542], [6.643, 1.249, 22.017], [1.393, 3.836, 23.11], [8.391, 2.364, 21.728], [6.621, 6.641, 16.066], [3.145, 6.502, 22.012], [8.425, 4.8, 19.389], [4.902, 10.341, 21.529], [6.83, 1.551, 16.16], [3.145, 7.938, 23.537], [4.899, 5.092, 21.53], [4.894, 3.836, 23.112], [3.225, 3.721, 19.801], [3.094, 6.252, 19.824], [1.432, 10.154, 19.355], [8.394, 7.615, 21.726], [5.824, 9.234, 17.214], [2.789, 6.984, 15.959], [8.393, 5.088, 21.532], [7.446, 10.137, 16.399], [2.905, 7.375, 18.103], [3.127, 2.327, 18.368], [4.896, 7.616, 21.724], [10.142, 1.25, 22.014], [4.8, 1.137, 17.849], [8.447, 6.278, 17.923], [10.451, 7.323, 15.867], [6.609, 6.27, 19.798], [8.393, 10.339, 21.532], [6.654, 2.336, 18.173], [6.643, 5.126, 23.489], [1.349, 8.704, 17.862], [10.087, 3.72, 19.552], [4.864, 3.672, 17.646], [1.392, 10.341, 21.528], [8.492, 10.058, 19.519], [10.147, 7.937, 23.538], [5.017, 10.208, 19.349], [4.898, 9.086, 23.112], [1.392, 2.365, 21.721], [1.325, 4.748, 19.427], [8.187, 3.596, 17.602], [6.584, 1.072, 19.872], [10.1, 6.242, 19.867], [6.645, 6.499, 22.016], [4.894, 2.366, 21.722], [10.143, 6.5, 22.014], [6.644, 10.376, 23.491], [3.145, 10.378, 23.48], [3.425, 8.988, 19.216], [3.142, 2.688, 23.536], [4.803, 6.479, 17.916], [4.89, 4.937, 19.417], [3.192, 0.957, 19.924], [10.144, 2.687, 23.539], [6.671, 8.954, 19.597], [4.899, 1.843, 15.369], [6.598, 3.761, 19.639], [8.18, 2.202, 14.517], [4.643, 5.366, 15.861], [7.748, 4.764, 12.556], [1.624, 3.534, 17.809], [9.346, 0.366, 15.693], [10.208, 2.179, 17.889], [10.048, 9.755, 14.224], [10.122, 8.888, 19.626], [1.336, -0.057, 15.035], [8.303, 5.68, 15.566], [1.673, 0.939, 17.897], [9.363, 4.974, 9.715], [1.578, 8.038, 13.892], [2.837, 9.748, 13.95], [3.766, 3.651, 14.726], [9.508, 4.037, 14.106], [6.987, 4.268, 14.437], [5.755, 4.657, 12.005]]}, "run_times": ["melt and quench of 2 cells with the learned potential PET-MAD, 64 runs (164 atoms): 1,978 to 8,835 s each on 4 vCPUs (AMD EPYC, Intel Xeon).", "r²SCAN relaxation, 127 runs (164 atoms): 495 to 2,556 s each on 16 vCPUs (AMD EPYC, Intel Xeon).", "HSE06 single point, 4 runs (164 atoms): 1,406 to 2,789 s each on 16 vCPUs (Intel Xeon)."]}